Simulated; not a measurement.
{"formula": "Pu2Cl5", "space_group": "C2/c", "property": "magnetic ground state among collinear orders", "method": {"name": "r²SCAN+rVV10", "program": "dft", "known_error": "On compounds of Ce, Yb and the actinides in our tests, it told rightly whether a magnet has a net moment or is an antiferromagnet in 29 of 41, and gave moments to 30 of 43 that have no magnetic order."}, "notes": ["The moments are spins alone, and a site's is that within a sphere whose radius is about 0.4 of its atom's shortest bond.", "The values with spin–orbit coupling rest on a further run, with no atom moved and the spins started along c. All the others leave it out. A small change in an actinide's spin doesn't show that the coupling matters little.", "A partly filled 5f shell has several states in r²SCAN, and a calculation can end in one that is up to 0.1 eV per atom above the lowest, with another gap and another ranking of the magnetic orders. In our tests, r²SCAN put plutonium's dihalides, Pu₂Cl₅ and Pu₂Br₅ 50 to 150 meV per atom below mixtures of the metal and the trihalide. That is doubtful, since a study of the phase diagram of Pu and PuCl₃ found no lower chloride (Los Alamos report LADC-5728).", "The moments on plutonium are the spins alone, without the orbital moment, which opposes the spin and is usually as large or larger. The real moments on plutonium, and their order, may be quite different, or they may vanish. With five 5f electrons plutonium's real moment is about 1 μB at most, and with six it is zero, so a larger spin here doesn't mean a larger real moment.", "r²SCAN puts the filled 5f levels of plutonium too high and the empty ones too low, so the real gap may be much wider than r²SCAN's, as it was by 1.5 to 2 eV in our tests of three dioxides."], "caution": "Some of these results are doubtful; see the notes after them.", "values": {"magnetic_order": "ferromagnetic", "kind_of_order_is_decided_in_this_method": true, "net_moment_μB_per_formula_unit": 11.0, "magnetisation_T": 0.73, "site_moments_μB": {"Pu": 5.12}, "with_spin_orbit": {"sizes_of_spin_moments_μB": {"Pu": 4.95}, "net_spin_moment_μB_per_formula_unit": 10.71}, "without_it_on_the_same_k_points": {"sizes_of_spin_moments_μB": {"Pu": 5.12}, "net_spin_moment_μB_per_formula_unit": 11.0}, "list_of_orders": [{"order": "parallel spins", "energy_meV_per_magnetic_atom": 0}, {"order": "spins opposed in all of the Pu–Pu pairs at 4.52 Å, all at 4.55 Å, none at 5.54 Å and all at 5.57 Å", "energy_meV_per_magnetic_atom": 1.1}, {"order": "spins opposed in none of the Pu–Pu pairs at 4.52 Å, half at 4.55 Å, half at 5.54 Å and all at 5.57 Å", "energy_meV_per_magnetic_atom": 6.2}, {"order": "spins opposed in all of the Pu–Pu pairs at 4.52 Å, half at 4.55 Å, half at 5.54 Å and none at 5.57 Å", "energy_meV_per_magnetic_atom": 6.4}, {"order": "spins opposed in all of the Pu–Pu pairs at 4.52 Å, none at 4.55 Å, all at 5.54 Å and all at 5.57 Å", "energy_meV_per_magnetic_atom": 11.2}]}, "structure": {"cell": {"a": 15.157, "b": 6.415, "c": 7.323, "beta": 97.52}, "sites": [["Pu", "8f", 0.1143, 0.2255, 0.0805], ["Cl", "4e", 0, 0.9252, 0.25], ["Cl", "8f", 0.0851, 0.3742, 0.4304], ["Cl", "8f", 0.2186, 0.0793, 0.8117]], "relaxed_in": "r²SCAN+rVV10", "starting_structure": "a calculated one from the Open Quantum Materials Database"}, "ground_state": {"method": "r²SCAN+rVV10", "program": "dft", "energy_above_hull_meV_per_atom": 0}, "notes_on_the_results": {"notes": ["By their coarse meshes of k-points, the list's energies can be several meV off.", "The pairs that Cl bridges at over 140° are Pu–Cl–Pu at 5.54 Å (149°) and 5.57 Å (142°).", "This is the lowest state found from 13 collinear starts. The list's distances and energies, per Pu, are from rougher runs with fewer k-points, on the structure relaxed from parallel spins. With the full k-points, and relaxed only where that promised a gain, the best other state lies 1.4 meV per Pu higher. The list leaves out further states, from +10.1 up."]}}